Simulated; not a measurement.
{"formula": "Mg6Ag10In", "space_group": "P-31m", "property": "plasma frequency and Fermi velocity", "method": {"name": "r²SCAN", "program": "The DFT code and BoltzTraP2 26.3.1", "known_error": "In our tests on 28 metals, its plasma frequencies missed the measured ones by 13% in the median and were mostly too high, most of all in the magnets Fe and FeSn, at 1.7 and 2.6 times the measured."}, "notes": ["BoltzTraP2 interpolated the bands from 4505 irreducible k-points. The sums over the Fermi surface are at 300 K, without spin–orbit coupling. The plasma frequency is Drude's, unscreened. All electrons are taken to have one mean free path λ, which isn't calculated. Correlations that make electrons heavier are left out."], "structure": {"cell": {"a": 8.012, "c": 5.643}, "sites": [["Mg", "6k", 0.3613, 0, 0.191], ["Ag", "2c", "1/3", "2/3", 0], ["Ag", "2d", "1/3", "2/3", 0.5], ["Ag", "6k", 0.2963, 0, 0.6718], ["In", "1a", 0, 0, 0]], "relaxed_in": "r²SCAN", "starting_structure": "a calculated one from the Alexandria database"}, "values": {"plasma_frequency_eV": 6.71, "rms_fermi_velocity_1e5_m_per_s": 10.2, "resistivity_times_mean_free_path_1e-16_ohm_m2": 11.8, "lowest_plasma_frequency_eV": 6.65, "highest_plasma_frequency_eV": 6.81, "resistivity_times_mean_free_path_along_best_axis_1e-16_ohm_m2": 11.5, "resistivity_times_mean_free_path_along_worst_axis_1e-16_ohm_m2": 12.0}, "ground_state": {"method": "r²SCAN", "program": "dft", "energy_above_hull_meV_per_atom": 66, "magnetic_order": "none"}, "notes_on_the_results": {"notes": ["The plasma frequency is 6.65 eV in the ab plane and 6.81 along c, with a root mean square of 6.71. On their own k-mesh, these sums have 0.31 states per eV and atom at the Fermi level.", "The resistivity times λ is 12.0 × 10⁻¹⁶ Ω m² in the ab plane and 11.5 along c, with a harmonic mean of 11.8."]}, "run_times": {"this_property": ["r²SCAN single point with band energies, 19 runs (17 atoms, 175 k-points): from 19 s (bands at 44 k-points) to 88 s (bands at 643 k-points) on 16 vCPUs, summing to 17 min.", "BoltzTraP2, band interpolation and Boltzmann transport, 5 runs (17 atoms): from 8 s (6 bands, 44 irreducible k-points) to 28 s (7 bands, 1,524 irreducible k-points) on 4 vCPUs (AMD EPYC), summing to 76 s.", "BoltzTraP2, band interpolation and Boltzmann transport (17 atoms, 7 bands, 4,505 irreducible k-points): 1.8 min on 32 vCPUs (AMD EPYC).", "Together these used 5.5 vCPU-hours."]}}